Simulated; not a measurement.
{"property": "how strain changes a point defect's energies", "host": "θ-phase CuAl2", "formula": "CuAl2", "defect": "Mn on a site of Cu", "symbol": "Mn_Cu", "method": "Plane-wave PAW DFT, in a supercell of 96 sites with 6×6×6 k-points, Methfessel–Paxton smearing of 0.2 eV and the defect's own symmetry, at 0 K and without vibrations, dispersion or spin–orbit coupling. It started on that site and was rattled and relaxed, and no other site was searched. PBEsol relaxed the atoms to 0.005 eV/Å without strain, and to 0.01 at each strain of the series. r²SCAN and RPBE each moved the atoms again, without strain. Each method has its own lattice and elastic constants, and its cutoff's middle is 390 eV in PBEsol, 570 eV in r²SCAN and 390 eV in RPBE. Each relaxed cell was searched for lower electronic states of that symmetry. A strained one starts from the unstrained structure and magnetic order, so another form may come lower under strain. Dipoles come from the stress less the perfect supercell's, averaged over the defect's own symmetry.", "known_error": "On about 4×4×4 k-points the main method (PBEsol, or RPBE in Fe, Co and Ni) missed 63 measured volumes of solutes and vacancies in elemental metals by just over 25% of their mean size on average, with every clear sign right, which narrowly fails a mark that was set beforehand. It was worst in iron and for both vacancies that were checked, whose contractions came out about twice the measured ones. No compound was checked. The series' departures from straight lines depend on the k-mesh, and are unsure.", "definitions": "Strain and stress are positive in tension. The conventional cell's a lies along x and its b in the plane of x and y, and tensors are listed as xx, yy, zz, yz, xz and xy. The elastic dipole is minus the formation energy's slope in the strain, with the atoms' chemical potentials fixed. The relaxation volume is that energy's slope in the pressure, where 1 Å³ is 6.24 meV/GPa. It's the crystal's change of volume at a fixed number of sites. An atom's listed neighbours are only its nearest, and may leave out bonds that are over about a tenth longer. Under biaxial strain the crystal is a film on the named plane with a free face, and under uniaxial stress a bar along the named direction with free sides, both by linear elasticity.", "notes": ["In this host the slopes under biaxial strain or uniaxial stress may depend on the k-mesh. In three of eight repeats on a finer k-mesh in non-cubic metals, a single defect's slope under biaxial strain or uniaxial stress moved by 12 to 17%, while its volume held."], "host_crystal": {"space_group": "I4/mcm", "a_b_c_Å": {"PBEsol": [5.999, 5.999, 4.818], "r²SCAN": [6.0, 6.0, 4.801], "RPBE": [6.107, 6.107, 4.913]}, "volume_per_atom_Å3": {"PBEsol": 14.45, "r²SCAN": 14.4, "RPBE": 15.27}, "bulk_modulus_GPa": {"PBEsol": 109, "r²SCAN": 114, "RPBE": 94}, "elastic_constants_in_PBEsol_GPa": {"C11": 186, "C12": 78, "C13": 65, "C33": 194, "C44": 33, "C66": 54}}, "structure_in_PBEsol": {"point_group_within_0.04_Å": "422", "in_words": "One Mn has 2 Cu at 2.44 Å and 8 Al at 2.50 Å, and lies on a site of Cu, which in the perfect crystal has 10 neighbours at a mean 2.53 Å. The largest moments, in μB, are 1.09 on Mn.", "nearest_atoms_Å": ["Mn 0.00 0.00 0.00", "Cu 0.00 0.00 2.44", "Cu 0.00 0.00 -2.44", "Al 2.01 -0.93 1.16", "Al 2.01 0.93 -1.16", "Al 0.93 2.01 1.16", "Al -2.01 0.93 1.16", "Al -0.93 -2.01 1.16", "Al 0.93 -2.01 -1.16", "Al -0.93 2.01 -1.16", "Al -2.01 -0.93 -1.16"]}, "change_in_the_cell's_moment_μB": {"PBEsol": 1.3, "r²SCAN": 3.1, "RPBE": 2.5}, "guest's_moment_μB": {"PBEsol": 1.1, "r²SCAN": 2.8, "RPBE": 2.1}, "Bader_charges_and_volumes_in_PBEsol": "Mn -2.34 e and 21.4 Å³; the perfect host's Al +0.90 e and 11.9 Å³; the perfect host's Cu -1.81 e and 19.5 Å³", "elastic_dipole_eV": {"PBEsol": [0.3, 0.3, -2.6, 0.0, 0.0, 0.0], "r²SCAN": [2.4, 2.4, 1.2, 0.0, 0.0, 0.0], "RPBE": [0.8, 0.8, -1.0, 0.0, 0.0, 0.0]}, "relaxation_volume_Å3": {"PBEsol": -1.0, "r²SCAN": 2.8, "RPBE": 0.4}, "slopes_of_the_formation_energy": {"meV_per_%_of_biaxial_strain": {"(0 0 1)": {"PBEsol": -25, "r²SCAN": -40, "RPBE": -23}}, "meV_per_%_of_strain_under_uniaxial_stress": {"[1 0 0]": {"PBEsol": -8, "r²SCAN": -13, "RPBE": -7}}}, "agreement_of_the_methods": "Each of the defect's volumes and slopes has 3 methods. Of the 3 that aren't close to zero, they differ on the sign of 1 (the volume of the defect), and their range is a median 43% of the largest size.", "series_in_PBEsol": {"hydrostatic_pressure": {"volume_change_%": [-1.5, 0.0, 1.5], "pressure_GPa": [1.69, 0.0, -1.58], "defect": {"change_in_formation_energy_meV": [-11, 0, 9], "mean_distance_from_Mn_to_its_2_nearest_Cu_Å": [2.431, 2.442, 2.453]}}, "biaxial_strain_on_(0 0 1)": {"strain_%": [-2.0, -1.0, 0.0, 1.0, 2.0], "stress_GPa": [-4.53, -2.26, 0.0, 2.13, 4.16], "volume_change_per_unit_strain": 1.33, "defect": {"change_in_formation_energy_meV": [50, 25, 0, -27, -63], "mean_distance_from_Mn_to_its_2_nearest_Cu_Å": [2.476, 2.46, 2.442, 2.423, 2.406]}}, "uniaxial_stress_along_[1 0 0]": {"strain_%": [-1.0, 0.0, 1.0], "stress_GPa": [-1.43, 0.0, 1.45], "volume_change_per_unit_strain": 0.44, "defect": {"change_in_formation_energy_meV": [8, 0, -9], "mean_distance_from_Mn_to_its_2_nearest_Cu_Å": [2.448, 2.442, 2.435]}}}, "run_times": ["PBEsol relaxation, in the DFT code (96 atoms): 22 s on 32 vCPUs (AMD EPYC).", "PBEsol relaxation and search for lower states of the perfect supercell, in the DFT code (96 atoms): 37 s on 32 vCPUs (AMD EPYC).", "PBEsol relaxation and search for lower states, in the DFT code (96 atoms): 189 s on 32 vCPUs (AMD EPYC).", "PBEsol relaxations and searches for lower states under strain of the perfect supercell, in the DFT code, 3 runs (96 atoms): 70 to 139 s each on 32 vCPUs (AMD EPYC).", "PBEsol relaxations and searches for lower states under strain, in the DFT code, 3 runs (96 atoms): 375 to 736 s each on 32 vCPUs (AMD EPYC).", "r²SCAN relaxation and search for lower states of the perfect supercell, in the DFT code (96 atoms): 87 s on 32 vCPUs (AMD EPYC).", "r²SCAN relaxation and search for lower states, in the DFT code (96 atoms): 404 s on 32 vCPUs (AMD EPYC).", "RPBE relaxation and search for lower states of the perfect supercell, in the DFT code (96 atoms): 33 s on 32 vCPUs (AMD EPYC).", "RPBE relaxation and search for lower states, in the DFT code (96 atoms): 253 s on 32 vCPUs (AMD EPYC)."]}